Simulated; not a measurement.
{"formula": "BeO", "space_group": "P6_3mc", "property": "spin–orbit splittings at the band edges", "method": {"name": "r²SCAN with spin–orbit coupling", "program": "dft", "known_error": "In our tests on 11 semiconductors with no atom heavier than tellurium, r²SCAN's split-off energies were typically 5% under the measured ones (in Carrier and Wei, arXiv:cond-mat/0403409), while its gaps are usually too narrow, and its spin splittings have had only one test against measurement (Sakano et al., arXiv:1205.3005)."}, "notes": ["The bands, and so the gap, were made self-consistent with spin–orbit coupling, with no atom moved.", "The remaining notes are on the crystal's structure and ground state.", "The gap in r²SCAN is typically 20 to 30% too narrow, by our tests."], "structure": {"cell": {"a": 2.69, "c": 4.37}, "sites": [["Be", "2b", "1/3", "2/3", 0], ["O", "2b", "1/3", "2/3", 0.3777]], "relaxed_in": "r²SCAN", "starting_structure": "a measured one from the Crystallography Open Database"}, "values": {"r²SCAN_gap_without_the_coupling_eV": 8.55, "r²SCAN_gap_with_the_coupling_eV": 8.55, "valence_top_at": "Γ", "conduction_bottom_at": "Γ", "valence_spin_splitting_meV": 0, "valence_spin_splitting_coefficient_α_eV_Å": "under 0.05", "conduction_spin_splitting_meV": 0, "conduction_spin_splitting_coefficient_α_eV_Å": "under 0.05"}, "measured": ["The measured band gap is 10.6 eV, at an unstated temperature, taken here to be of the form with space group P6_3mc (quoted by McLeod et al., arXiv:0908.1581, 2009).", "A measured gap includes the effects of vibrations and of spin–orbit coupling, which usually narrow it, and an optical one is lower again by the exciton's binding. Where the gap is indirect, a value that isn't said to be direct or indirect may be the lowest direct gap.", "Measured: band gap 10.59 eV (wurtzite).", "Measured: band gap 10.6 eV (wurtzite)."], "ground_state": {"method": "r²SCAN", "program": "dft", "energy_above_hull_meV_per_atom": 0, "magnetic_order": "none"}, "notes_on_the_results": {"notes": ["Without the coupling, the valence edge at Γ has three levels within 41 meV. With it, the second pair of levels there lies 34 meV lower than the first, and the third 64 meV lower. The closest fit to one threefold level has a split-off energy of 37 meV. That doesn't count as a value, since unrelated levels can fit so small an energy by chance.", "Without the coupling, the conduction edge isn't a threefold level that lies clear of the other bands, so it gets no split-off energy.", "Spins at the valence edge: the band's two branches lie within 1 meV of each other. Near Γ they have no splitting that is linear in k, or one with a coefficient under 0.05 eV Å.", "Spins at the conduction edge: the band's two branches lie within 1 meV of each other. Near Γ they have no splitting that is linear in k, or one with a coefficient under 0.05 eV Å."]}, "run_times": {"this_property": ["r²SCAN+SOC single point with band energies (4 atoms, 486 k-points, with a search for the band edges): 5 s on 4 vCPUs (Intel Xeon)."]}}